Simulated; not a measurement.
{"formula": "Ca2PtSi", "space_group": "Amm2", "property": "band gap", "method": {"name": "HSE06, without phonons or spin–orbit coupling", "program": "dft", "known_error": "In our tests HSE06 closed several narrow gaps, of up to 0.3 eV, and an optical one of 0.75 eV. A zero can also be false where the real crystal has a lower symmetry."}, "structure": {"cell": {"a": 4.308, "b": 4.574, "c": 9.964}, "sites": [["Ca", "2a", 0, 0, 0], ["Ca", "2b", 0.5, 0, 0.2923], ["Pt", "2a", 0, 0, 0.6981], ["Si", "2b", 0.5, 0, 0.6013]], "relaxed_in": "r²SCAN", "starting_structure": "a calculated one from the Alexandria database"}, "values": {"band_gap_eV": 0.0, "band_gap_with_spin_orbit_eV": null}, "ground_state": {"method": "r²SCAN", "program": "dft", "energy_above_hull_meV_per_atom": 52, "band_gap_eV": 0.0, "band_gap_with_spin_orbit_eV": 0.0, "magnetic_order": "none"}, "notes_on_the_results": {"notes": ["HSE06 with spin–orbit coupling wasn't run, since so plain a metal would have no gap with it either."]}, "run_times": {"this_property": ["HSE06 single point with band energies (4 atoms, 192 k-points, bands at 8 k-points): 19 s on 16 vCPUs (Intel Xeon)."]}}